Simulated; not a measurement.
{"formula": "Ba12Pt2Bi5", "space_group": "C2/m", "property": "Bader charges", "method": {"name": "r²SCAN+rVV10, with Bader's analysis of the density", "program": "our DFT code", "known_error": "In our tests on over 100 crystals, our DFT code's and VASP's mean charges of an element differed by 0.01 e in the median, and by about 0.3 e at most, in perchlorates, where our DFT code's match a calculation with all the electrons."}, "notes": ["Sites are numbered by element in the order of the structure's list, and are given only where an element's atoms differ by 0.05 e or more.", "A Bader charge is not an oxidation state: in a salt it's usually smaller, and in an alloy it also counts how the atoms share the space.", "Our own script averages the atoms' charges, and gives any maximum of the density on a bond between two like atoms of a non-metal or metalloid to those atoms.", "The values leave out spin–orbit coupling."], "caution": "Some of these results are doubtful; see the notes after them.", "values": {"mean_charges_e": null}, "structure": {"cell": {"a": 19.255, "b": 9.033, "c": 11.109, "beta": 106.69}, "sites": [["Ba", "4i", 0.0057, 0, 0.8166], ["Ba", "4i", 0.4978, 0, 0.7908], ["Ba", "8j", 0.1464, 0.2563, 0.5684], ["Ba", "8j", 0.1655, 0.2636, 0.0877], ["Pt", "4g", 0, 0.2587, 0], ["Bi", "2c", 0, 0, 0.5], ["Bi", "4i", 0.2983, 0, 0.6427], ["Bi", "4i", 0.3104, 0, 0.1619]], "relaxed_in": "r²SCAN+rVV10", "starting_structure": "a calculated one from the Alexandria database"}, "ground_state": {"method": "r²SCAN+rVV10", "program": "our DFT code", "energy_above_hull_meV_per_atom": 100, "magnetic_order": "ferromagnetic"}, "notes_on_the_results": {"notes": ["A run for this analysis departs from the ground state's: a moment differs by 0.77 μB. So one of the two isn't converged, or they are in different states. For that reason its figures, which follow, don't count as the crystal's values.", "Bader charges, in e, as each element's mean: Ba +1.14, Pt −1.87 and Bi −1.94.", "The density has maxima away from the nuclei, whose 0.23 electrons per formula unit belong to no atom.", "Where an element's atoms differ, their charges by site are: Ba1 +0.95, Ba2 +1.13, Ba3 +1.23, Ba4 +1.15, Bi1 −2.02, Bi2 −1.92 and Bi3 −1.92.", "The atoms' regions have mean volumes, in Å³, of: Ba 38.6, Pt 45.4 and Bi 72.6.", "The remaining notes are on the crystal's structure and ground state.", "DFT often gives a metal weak moments that the real one lacks, so this one's may not be real.", "The ground state's bands, in r²SCAN+rVV10, touch or overlap only slightly, and that functional can close a real gap."]}, "run_times": {"this_property": ["Our DFT code, r²SCAN+rVV10 single point with Bader charges (19 atoms, 120 k-points, spin-polarised): 14 min on 16 vCPUs (Intel Xeon)."]}}